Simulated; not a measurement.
{"formula": "C6H18Cl2N2O2", "space_group": "P-1", "property": "band gap under pressure", "method": {"name": "r²SCAN+rVV10, from cells of slightly less and more volume with the shape and atoms relaxed, at 0 K", "program": "dft", "known_error": "In our tests of r²SCAN on nine mostly stiff crystals without moments, the gap's dE/d ln V was on average 1.0 eV from the measured one and its dE/dP 7 meV per GPa, though a soft crystal's error per GPa can be many times that."}, "notes": ["Its molecules, chains or layers are only weakly bound to one another, so the modulus, and any slope per GPa, is rough.", "The remaining notes are on the crystal's structure and ground state.", "In a crystal of molecules, the gap in r²SCAN+rVV10 was typically 35 to 45% narrower than by G₀W₀ in our tests."], "values": {"gap_slope_with_pressure_meV_per_GPa": 219, "gap_slope_with_log_volume_eV": -3.66, "least_direct_gap_slope_with_log_volume_eV": -3.67, "hydrostatic_bulk_modulus_GPa": 16.7}, "structure": {"cell": {"a": 7.88, "b": 8.966, "c": 8.942, "alpha": 117.4, "beta": 105.63, "gamma": 98.33}, "sites": [["C", "2i", 0.1224, 0.2587, 0.1274], ["C", "2i", 0.1738, 0.4418, 0.2915], ["C", "2i", 0.1975, 0.0761, 0.8655], ["C", "2i", 0.2383, 0.3973, 0.9795], ["C", "2i", 0.2847, 0.5743, 0.1507], ["C", "2i", 0.3129, 0.0724, 0.7535], ["H", "2i", -0.0198, 0.217, 0.0316], ["H", "2i", 0.0494, 0.036, 0.7857], ["H", "2i", 0.099, 0.358, 0.8803], ["H", "2i", 0.0764, 0.4421, 0.3579], ["H", "2i", 0.1815, 0.3936, 0.6171], ["H", "2i", 0.1414, 0.1638, 0.1697], ["H", "2i", 0.186, 0.2062, 0.4769], ["H", "2i", 0.1223, 0.8268, 0.5338], ["H", "2i", 0.2227, 0.9907, 0.9199], ["H", "2i", 0.271, 0.674, 0.1149], ["H", "2i", 0.2823, 0.1511, 0.6927], ["H", "2i", 0.3149, 0.4796, 0.3897], ["H", "2i", 0.321, 0.8138, 0.6467], ["H", "2i", 0.3384, 0.4042, 0.9177], ["H", "2i", 0.3178, 0.8932, 0.508], ["H", "2i", 0.3849, 0.2897, 0.1111], ["H", "2i", 0.4286, 0.615, 0.2455], ["H", "2i", 0.461, 0.1182, 0.8344], ["O", "2i", 0.1115, 0.2673, 0.5421], ["O", "2i", 0.1618, 0.5695, 0.2402], ["N", "2i", 0.2467, 0.2576, 0.0265], ["N", "2i", 0.2656, 0.889, 0.6002], ["Cl", "2i", 0.3057, 0.0288, 0.3314], ["Cl", "2i", 0.3347, 0.6684, 0.7937]], "relaxed_in": "r²SCAN+rVV10", "starting_structure": "a measured one from the Crystallography Open Database"}, "ground_state": {"method": "r²SCAN+rVV10", "program": "dft", "energy_above_hull_meV_per_atom": 132, "band_gap_eV": 5.9, "magnetic_order": "none"}, "notes_on_the_results": {"notes": ["With 2% less and more volume (steps of 0.02 in ln V), and the shape and atoms relaxed, the pressure changes by +0.35 and −0.32 GPa, which is a bulk modulus of 16.7 GPa. Each 1% of volume changes a by 0.16%, b by 0.46% and c by 0.62%, and the angles too.", "The r²SCAN+rVV10 gap changes by +78 meV when squeezed and by −69 meV when stretched, so dE/d ln V is −3.66 eV and dE/dP is 218.8 meV per GPa.", "The least direct gap changes by +77 meV when squeezed and by −70 meV when stretched, so its dE/d ln V is −3.67 eV and its dE/dP is 219.0 meV per GPa.", "The remaining notes are on the crystal's structure and ground state.", "Its volume ends 5% smaller than in the measured structure from which it began. The calculation leaves out thermal and zero-point expansion."]}, "run_times": {"this_property": ["r²SCAN+rVV10 relaxation in a fixed cell, 11 runs (60 atoms, 96 k-points): from 33 s (5 steps) to 3.9 min (9 steps) on 16 vCPUs, summing to 16 min.", "r²SCAN+rVV10 single point with band energies, 3 runs (60 atoms, 3×3×3 k-mesh): from 11 s (bands at 53 k-points) to 12 s (bands at 80 k-points) on 16 vCPUs (AMD EPYC), summing to 34 s.", "Together these used 4.5 vCPU-hours."]}}